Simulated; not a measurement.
{"formula": "CaCuSiO4·H2O", "space_group": "P2_1/c", "property": "band gap", "method": {"name": "HSE06, without phonons or spin–orbit coupling", "program": "dft", "known_error": "In our tests on nine magnetic oxides of copper, HSE06's gap was always wider than the measured one, by 1.4 eV on average."}, "notes": ["Whether the gap is direct is judged in the zone of the magnetic cell, which is twice as large as the crystal's primitive cell and folds its bands.", "Excitations within a partly filled d shell can absorb light far below this gap.", "The remaining notes are on the crystal's structure and ground state.", "r²SCAN can choose the wrong magnetic order, or give one to a crystal that really has none."], "values": {"band_gap_eV": 4.18, "gap_type": "indirect, but nearly direct", "least_direct_gap_eV": 4.2, "sizes_of_the_largest_moments_within_atomic_spheres_μB": {"Cu": 0.74}}, "structure": {"cell": {"a": 5.023, "b": 16.06, "c": 5.341, "beta": 102.8}, "sites": [["Ca", "4e", 0.1512, 0.1766, 0.3464], ["Cu", "2a", 0, 0, 0], ["Cu", "2d", 0.5, 0, 0.5], ["H", "4e", 0.1492, 0.6683, 0.7327], ["H", "4e", 0.3262, 0.7389, 0.9074], ["Si", "4e", 0.4812, 0.1115, 0.9708], ["O", "4e", 0.1444, 0.709, 0.8693], ["O", "4e", 0.1856, 0.6032, 0.4628], ["O", "4e", 0.3433, 0.0537, 0.1682], ["O", "4e", 0.3491, 0.0862, 0.6735], ["O", "4e", 0.3998, 0.2061, 0.029]], "relaxed_in": "r²SCAN", "starting_structure": "a measured one from the Crystallography Open Database"}, "ground_state": {"method": "r²SCAN", "program": "dft", "energy_above_hull_meV_per_atom": 3, "band_gap_eV": 1.81, "magnetic_order": "antiferromagnetic"}, "run_times": {"this_property": ["HSE06 single point with band energies (80 atoms, 8 k-points, bands at 5 k-points, spin-polarised): 5.3 min on 32 vCPUs (AMD EPYC)."]}}